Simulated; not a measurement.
{"property": "adsorption energy", "adsorbate": "HCl", "adsorbate_name": "hydrogen chloride", "adsorbate_formula": "HCl", "surface": "a free monolayer of WSe₂", "series": ["Adsorption of the hydrides of Si, P, S and Cl on a free monolayer of WSe₂, changing the element", "Adsorption of the hydrogen halides on a free monolayer of WSe₂, changing the halogen", "Adsorption of chlorinating gases on a free monolayer of WSe₂, changing the gas", "Adsorption of HCl on layered materials, changing the material"], "definition": "The energy of the slab with one adsorbate, less those of the relaxed clean slab and the free adsorbate, so that a negative one means binding. It has no zero-point, thermal or spin–orbit term.", "method": "Plane-wave PAW DFT, with a dipole correction and Gaussian smearing of 0.01 eV, extrapolated to none. r²SCAN+rVV10 relaxed the slabs at a cutoff of 570 eV with a shifted 2×2 mesh. rev-vdW-DF2, RPBE-D3, HSE06-D3 and ωB97M-V are self-consistent single points on those structures, at 510 eV (570 for ωB97M-V). D3 is the dftd3 library's, with zero damping for RPBE and Becke–Johnson damping for HSE06. The free adsorbate is in a box, at Γ. The DFT code's cutoffs are the middle of a smooth edge, and its single points have its search for lower electronic states. The slab's runs have no spin, and that with the adsorbate was tested for a magnetic state.", "slab": "The sheet has the bulk crystal's lattice, and one atom is held so that it can't drift. Its cell has 32 Se and 16 W, and one adsorbate on one side, which is 0.66 per nm².", "search": "The learned potential PET-MAD with D3 proposed poses from 80 starts and 24 further moves. DFT took a few steps in 10 trials, and went on to relax 4. The search was for the whole molecule, and didn't look for its reactions, whose products may lie much lower. Starts were put in contact, so a barrier may lie between the gas and a structure here.", "known_errors": "Against 9 measured energies of hydrocarbons, N₂ and CO on graphite or graphene, r²SCAN+rVV10 passed our check. It missed them by 0.01 eV on average (3% of their mean), and changes between like cases by 0.02 eV (7%). The other methods' errors in the energies were 6% in rev-vdW-DF2 and 6% in RPBE-D3. None of those adsorbates had Cl, so this case counts as unchecked. In 76 adsorptions of molecules on silicon and, less often, its oxide and nitride, mostly weak ones, the mean differences from our values corrected to CCSD(T) were 8% (0.05 eV) for r²SCAN+rVV10, 10% for rev-vdW-DF2, 12% for ωB97M-V, 15% for RPBE-D3 and 17% for HSE06-D3. In 70 random cases, two searches that were at least as thorough as this one differed by over 0.05 eV in five (by up to 1.2 eV, or about 50%), and in a sixth only one of them found a minimum with the molecule whole. So a lower structure is missed in a few per cent or more. In 25 cases, 1.3 to 2 times the area moved the energy by 0.02 eV on average (1%), and 0.19 at most. In 27 cases on nine crystalline faces, a slab half as thick again moved it by 0.01 eV on average (1%) and 0.08 at most, but on rutile TiO₂(110) the thickness moved it by up to 0.3 eV (12%).", "adsorption_energy_eV": {"r²SCAN+rVV10": -0.16, "rev-vdW-DF2": -0.16, "RPBE-D3": -0.2, "HSE06-D3": -0.25, "ωB97M-V": -0.16}, "agreement": "The 5 functionals agree on the sign. They span 0.09 eV, or 56% of r²SCAN+rVV10's value.", "in_r²SCAN+rVV10": {"geometry": {"about": "A bond here is a distance within 0.4 Å of the sum of two covalent radii, or 0.3 Å with H.", "binding": "No atom of it is within bonding distance of the surface. It donates 1 hydrogen bond.", "hydrogen_bonds_ang": [{"adsorbate Cl–H···Se": 2.56}], "height_of_its_lowest_Cl_over_the_outermost_Se_ang": 3.4, "its_most_changed_bonds_free_and_adsorbed_ang": {"Cl–H": [[1.278, 1.289]]}, "largest_move_in_the_slab_but_for_H_ang": {"Se": 0.01}, "shortest_distance_to_its_periodic_images_ang": 12.58}, "parts_of_the_energy_eV": {"straining_the_slab": 0.0, "straining_the_adsorbate": 0.0, "joining_the_two_in_those_shapes": -0.16}, "rVV10's_term_within_the_whole_eV": -0.09, "bader_charges_e": {"net_on_the_adsorbate's_atoms": -0.03, "at_its_closest_bonds_before_and_after": {"adsorbate H": [0.29, 0.29], "surface Se (which had bonds to 3 W)": [-0.59, -0.62]}}, "dipole_of_the_free_adsorbate_debye": 1.12, "shift_of_the_vacuum_level_on_adsorption_eV": 0.25, "vibrations": {"about": "Harmonic and unscaled. The slab is fixed. Modes against the surface are rough, and those under 100 cm⁻¹ aren't listed.", "free_per_cm": [2974], "adsorbed_per_cm": [2804, 233, 212], "change_of_zero_point_energy_on_adsorption_eV": 0.02}, "other_relaxed_structures": [{"binding": "No atom of it is within bonding distance of the surface, and it has no ordinary hydrogen bond.", "energy_from_the_same_zero_eV": -0.14}], "structure": {"about": "In Å, from the slab's nearest atom, with z along the outward normal.", "cell_ang": [[13.2, 0.0, 0.0], [-6.6, 11.431, 0.0], [0.0, 0.0, 20.0]], "adsorbate": ["Cl -1.49 0.86 3.41", "H -0.82 0.47 2.38"], "nearest_atoms_of_the_slab": ["Se 0.00 0.00 0.00", "Se -3.30 0.00 0.01", "Se -1.65 2.86 0.01", "W -1.66 0.96 -1.65", "Se -1.65 -2.86 0.01", "Se 1.65 2.86 0.01", "W 0.00 -1.91 -1.65", "W 1.65 0.96 -1.66", "Se 1.65 -2.86 0.01", "Se 3.30 0.00 0.01"]}}, "orbital_levels_from_the_vacuum_eV": {"about": "A thin slab's edges differ from a thick crystal's, and may be those of either face. An empty level within 1.2 eV of the vacuum is left out.", "r²SCAN+rVV10": {"clean_slab_over_the_whole_zone": {"highest_filled": -5.35, "lowest_empty": -3.65}, "free_adsorbate": {"highest_filled": -8.34}, "clean_slab_on_the_mesh": {"highest_filled": -5.4, "lowest_empty": -3.58}, "with_the_adsorbate_on_the_mesh": {"highest_filled": -5.66, "lowest_empty": -3.83, "shares_of_those_on_the_adsorbate": [0.0, 0.0]}}, "HSE06": {"clean_slab_over_the_whole_zone": {"highest_filled": -5.48, "lowest_empty": -3.44}, "free_adsorbate": {"highest_filled": -9.09}, "clean_slab_on_the_mesh": {"highest_filled": -5.54, "lowest_empty": -3.36}, "with_the_adsorbate_on_the_mesh": {"highest_filled": -5.79, "lowest_empty": -3.61, "shares_of_those_on_the_adsorbate": [0.0, 0.0]}}}, "runs_below": "They are those on the slab with its adsorbate, and any that ran out of memory. The references' had like inputs, and are left out with their warnings. The first steps were stopped after six on purpose, which the DFT code can call a failure.", "run_times": ["search for poses with the learned potential PET-MAD-S 1.6.0 and D3 (50 atoms): 190 s on 16 vCPUs (AMD EPYC).", "r²SCAN+rVV10 first steps from several poses in the DFT code, 3 runs (50 atoms): 213 to 664 s each on 8 vCPUs (AMD EPYC).", "r²SCAN+rVV10 relaxation, 3 runs (50 atoms): 50 to 64 s each on 8 vCPUs (AMD EPYC).", "r²SCAN+rVV10 forces at displaced structures, for vibrations, in the DFT code (50 atoms): 822 s on 8 vCPUs (AMD EPYC).", "r²SCAN+rVV10 single point, 3 runs (50 atoms): 713 to 830 s each on 8 vCPUs (AMD EPYC).", "rev-vdW-DF2 and RPBE single points (50 atoms): 47 s on 8 vCPUs (AMD EPYC).", "HSE06 single point (50 atoms): 21 s on one H200.", "ωB97M-V single point (50 atoms): 46 s on one H200."]}